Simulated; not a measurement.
{"formula": "La3Pd2CuIn3", "space_group": "P-62m", "property": "phonon-limited electrical resistivity", "method": {"name": "Harmonic phonons and their coupling to the electrons by linear response in r²SCAN, without spin–orbit coupling, and then the Boltzmann equation, whose result our own script scales to the converged plasma energy", "program": "dft", "known_error": "In our tests it gave 0.35 to 1.6 times the measured resistivities of 37 compounds, and typically 0.85 times."}, "notes": ["The mesh of phonons stands for a supercell 12 Å wide. The electrons' smearing of 0.4 eV, with which the phonons were calculated, can hide a weak charge-density wave. For the sums over the Fermi surface, the phonons and their coupling were interpolated onto a much denser mesh.", "The resistivity that is given without an axis is the inverse of the conductivity's mean over directions, the mean free path is a mean too, and the plasma energy a root mean square.", "Spin fluctuations are left out, and if they are strong here they would add to the resistivity.", "In our tests on 20 superconductors, λ in r²SCAN was typically 1.5 times the value inferred from experiment."], "caution": "Some of these results are doubtful; see the notes after them.", "values": {"resistivity_300K_microohm_cm": 50, "resistivity_by_axis_300K_microohm_cm": {"a": 90, "c": 27}, "resistivity_rise_300K_percent_per_K": 0.34, "resistivity_77K_microohm_cm": 10, "resistivity_of_8nm_wire_along_best_of_three_axes_300K_microohm_cm": 32, "current_weighted_mean_free_path_300K_nm": 4.6, "drude_lifetime_300K_fs": 9.0, "electronic_thermal_conductivity_by_wiedemann_franz_300K_W_per_m_K": 15, "plasma_energy_eV": 3.3, "plasma_energy_by_axis_eV": {"a": 2.4, "c": 4.6}, "root_mean_square_fermi_speed_1e6_m_per_s": 0.42, "states_of_both_spins_at_fermi_level_per_eV_per_atom": 0.57, "electron_phonon_coupling_lambda": 0.44, "transport_electron_phonon_coupling": 0.46, "phonon_energy_below_which_half_of_the_transport_coupling_lies_meV": 11, "phonon_energy_below_which_half_of_the_resistivity_at_77K_lies_meV": 10}, "structure": {"cell": {"a": 7.696, "c": 4.19}, "sites": [["La", "3f", 0.416, 0, 0], ["Pd", "2d", "1/3", "2/3", 0.5], ["Cu", "1a", 0, 0, 0], ["In", "3g", 0.7623, 0, 0.5]], "relaxed_in": "r²SCAN", "starting_structure": "a calculated one from the Open Quantum Materials Database"}, "ground_state": {"method": "r²SCAN", "program": "dft", "energy_above_hull_meV_per_atom": 0, "magnetic_order": "none"}, "notes_on_the_results": {"notes": ["In μΩ cm, the resistivity is 1207 times the transport coupling, λ_tr, over the square of the plasma energy in eV, times 0.98 for how fully 300 K excites the phonons, and times 0.99 for the rest: the current favours the states that scatter least, and the bands change within kT of the Fermi level. The rise with temperature and the value at 77 K are by Ziman's formula, which at 77 K lay 10 to 80% above the full Boltzmann equation in our tests.", "The wire is a square one along c, the best of three directions at right angles, whose walls scatter every electron diffusely. Wires in other directions may differ: in our two tests on cubic metals, they gave up to 7% more in NiAl, and about twice as much in ReO₃.", "The mean free path isn't scaled to the converged plasma energy, and its convergence with the mesh for the Fermi surface wasn't checked. With an eighth of the points on the mesh for the Fermi surface, the resistivity comes out 1% lower, and the wire's differs by 1%. The full mesh's density of states is within 3% of the converged one. The phonons' own mesh wasn't refined. At q = (0, 0, 0.5) and q = (0.5, 0, 0.5) in the reciprocal axes of the cell that is given, where a distortion would double the primitive cell, the phonons are merely interpolated, so an instability there could be missed."]}, "run_times": {"this_property": ["r²SCAN single point, 2 runs (9 atoms): 13 s (54 k-points) and 39 s (588 k-points) on 4 vCPUs (Intel Xeon).", "r²SCAN relaxation (9 atoms, 225 k-points, 6 steps): 53 s on 4 vCPUs (Intel Xeon).", "r²SCAN DFPT electron–phonon coupling with its ground state, Boltzmann resistivity and Eliashberg equations (9 atoms, 324 k-points, 12-point q-mesh, 6,144-point fine k- and q-mesh): 11 min on 60 vCPUs (Intel Xeon).", "Together these used 11 vCPU-hours."]}}